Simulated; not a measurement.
{"formula": "Sr2NF", "space_group": "Fd-3m", "property": "vacancy", "of": {"defect": "Sr vacancy", "charge": 0}, "method": {"name": "r²SCAN supercell, relaxed in a fixed cell", "program": "dft", "known_error": "In 25 pure metals the vacancy's energy was 0.3 eV from the measured one on average and up to 1.1 eV off, and five vacancies other than O's in compounds with a gap were 0.2 to 1.1 eV too low; no alloy or metallic compound was checked, and of magnetic compounds only two oxides, whose O vacancies were 0.3 and 0.9 eV too high."}, "notes": ["It is in a supercell of 64 atoms that repeats every 10.6 Å.", "In the compound the chemical potential of Sr is at most its element's, and wherever it is lower, the vacancy costs less by as much.", "Only the neutral defect was calculated, though in a crystal with a gap a charged one may cost less.", "The remaining notes are on the crystal's structure and ground state.", "The gap in r²SCAN is typically 20 to 30% too narrow, by our tests."], "caution": "Some of these results are doubtful; see the notes after them.", "structure": {"origin_choice": 2, "cell": {"a": 10.644}, "sites": [["Sr", "32e", 0.2411, 0.2411, 0.2411], ["N", "16c", 0, 0, 0], ["F", "16d", 0.5, 0.5, 0.5]], "relaxed_in": "r²SCAN", "starting_structure": "a calculated one from the Open Quantum Materials Database"}, "values": {"formation_energy_with_its_atom_put_in_its_element_eV": 4.03, "the_same_with_no_atom_moved_eV": 4.95, "element_as": "fcc Sr (space group Fm-3m, ferromagnetic in r²SCAN, unlike the real metal; the moments lower that metal by about 8 meV per Sr atom)", "change_of_net_moment_muB": 2.0}, "ground_state": {"method": "r²SCAN", "program": "dft", "energy_above_hull_meV_per_atom": 0, "magnetic_order": "none"}, "notes_on_the_results": {"notes": ["Relaxing moves the nearest atoms: 3 N by 0.18 Å outwards; 3 F by 0.25 Å outwards.", "The crystal's gap in r²SCAN is 1.75 eV, and the vacancy leaves 2.0 empty states in it, about 0.7 eV above the valence band.", "Many real oxides, nitrides and halides trap a hole on one or two anions beside a cation's vacancy, and a functional without exact exchange tends to spread it. So such a vacancy's empty levels may lie much deeper in the gap, and nothing here shows that it is a shallow acceptor.", "A learned potential (PET-OMat) gave DFT its first guess, and found no other low minimum by pushing the atoms around this vacancy. Three further starting structures for DFT had a new bond between two of the vacancy's anions. Those gave no clearly lower form. Also relaxed: the same site from a starting structure with bonded anions, 2.33 eV higher (its largest move is N's 1.01 Å, its shortest new contact is N–N at 1.80 Å and its highest filled level lies about 0.9 eV above the valence band)."]}, "run_times": {"this_property": ["The learned potential PET-OMat, relaxations of a supercell with a vacancy (63 atoms, 1 defect position): 45 s on 16 vCPUs (AMD EPYC).", "r²SCAN relaxation in a fixed cell, 8 runs (4 k-points): from 13 s (63 atoms, 4 steps) to 47 s (63 atoms, spin-polarised, 5 steps) on 16 vCPUs (AMD EPYC), summing to 3.8 min.", "r²SCAN single point, 5 runs: from 6 s (16 atoms, 16 k-points) to 46 s (63 atoms, 4 k-points, spin-polarised) on 4 vCPUs (AMD EPYC), summing to 2.4 min.", "r²SCAN single point, 10 runs (63 atoms, spin-polarised): from 17 s (4 k-points) to 45 s (3×3×3 k-mesh) on 16 vCPUs (AMD EPYC), summing to 4.2 min.", "Together these used 2.5 vCPU-hours.", "Its runs, timed or not, include those on the perfect crystal, but not any shared ones behind its element's energy."]}}